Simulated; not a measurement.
{"formula": "Fe2VSe4", "space_group": "C2/m", "property": "band gap", "method": {"name": "HSE06, without phonons or spin–orbit coupling", "program": "dft", "known_error": "In our tests on 44 magnetic insulators of 3d metals, HSE06 missed the measured gap, mostly an edge of absorption, by 0.7 eV on average, and was usually too wide."}, "notes": ["Whether the gap is direct is judged in the zone of the magnetic cell, which is twice as large as the crystal's primitive cell and folds its bands.", "HSE06 can open a false gap in a magnetic chalcogenide, pnictide or intermetallic compound of V, Cr, Fe, Co or Ni that is really a metal, or make a real gap far too wide: in one of our tests three times the measured one.", "The remaining notes are on the crystal's structure and ground state.", "A crystal with this formula and space group has been made, but this one began from another, predicted structure, and needn't have the same arrangement of atoms.", "Without a U, r²SCAN+rVV10 can turn an insulating sulfide or selenide with moments into a metal, as r²SCAN did GaV₄S₈ in our tests, though most such metals had no gap in HSE06 either.", "r²SCAN+rVV10 can give a metal moments that are too large, or that the real one lacks, and can choose the wrong order."], "caution": "The crystal's structure or ground state is in some doubt; see the notes after the results.", "values": {"band_gap_eV": 0.29, "gap_type": "indirect", "least_direct_gap_eV": 0.4}, "structure": {"cell": {"a": 13.203, "b": 3.606, "c": 6.497, "beta": 120.01}, "sites": [["Fe", "4i", 0.2482, 0, 0.2106], ["V", "2a", 0, 0, 0], ["Se", "4i", 0.117, 0, 0.7789], ["Se", "4i", 0.369, 0, 0.706]], "relaxed_in": "r²SCAN+rVV10", "starting_structure": "a calculated one from the Alexandria database"}, "ground_state": {"method": "r²SCAN+rVV10", "program": "dft", "energy_above_hull_meV_per_atom": 60, "band_gap_eV": 0.0, "magnetic_order": "antiferromagnetic"}, "notes_on_the_results": {"notes": ["The remaining notes are on the crystal's structure and ground state.", "The crystal's relaxation moved far from the starting structure.", "The crystal's strongest bonds, judged by their lengths, formed layers before its relaxation, and now form a three-dimensional network.", "Another structure of this formula, one from the Materials Project in space group Cm, lies 18 meV per atom below the crystal."]}, "run_times": {"this_property": ["HSE06 single point with band energies, 5 runs (14 atoms, 64 k-points, spin-polarised): from 2.2 min to 7.3 min (both of those: bands at 15 k-points) on 16 vCPUs (Intel Xeon), summing to 18 min.", "PBEsol+U single point, 2 runs (14 atoms, 15 k-points, spin-polarised): 9 to 16 s each on 4 vCPUs (Intel Xeon).", "PBEsol+U search for the lowest filling of the orbitals (14 atoms, 15 k-points, spin-polarised, light settings): 87 s on 4 vCPUs (Intel Xeon).", "Together these used 4.8 vCPU-hours."]}}